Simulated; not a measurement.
{"formula": "SbSe2", "space_group": "C2/m", "property": "spin–orbit splittings at the band edges", "method": {"name": "r²SCAN with spin–orbit coupling", "program": "dft", "known_error": "In our tests on 11 semiconductors with no atom heavier than tellurium, r²SCAN's split-off energies were typically 5% under the measured ones (in Carrier and Wei, arXiv:cond-mat/0403409), while its gaps are usually too narrow, and its spin splittings have had only one test against measurement (Sakano et al., arXiv:1205.3005)."}, "notes": ["The bands, and so the gap, were made self-consistent with spin–orbit coupling, with no atom moved.", "The crystal has an inversion, which with time reversal keeps every level twofold, so no band's spins are split.", "Coordinates of k are in the reciprocal axes of the conventional cell.", "The remaining notes are on the crystal's structure and ground state.", "Without spin–orbit coupling, a narrow gap in r²SCAN+rVV10 of a compound of Sb, Te, Hg or Tl can be too wide as well as too narrow."], "caution": "The crystal's structure or ground state is in some doubt; see the notes after the results.", "structure": {"cell": {"a": 11.286, "b": 4.031, "c": 7.951, "beta": 109.72}, "sites": [["Sb", "4i", 0.1056, 0, 0.3264], ["Se", "4i", 0.3463, 0, 0.3961], ["Se", "4i", 0.389, 0, 0.927]], "relaxed_in": "r²SCAN+rVV10", "starting_structure": "a calculated one from the Alexandria database"}, "values": {"r²SCAN_gap_without_the_coupling_eV": 0.94, "r²SCAN_gap_with_the_coupling_eV": 0.87, "valence_top_at": "near k = (0.98, 0.14, −0.17)", "conduction_bottom_at": "near k = (0.88, 0, −0.34)", "valence_spin_splitting_meV": 0, "valence_spin_splitting_coefficient_α_eV_Å": 0, "conduction_spin_splitting_meV": 0, "conduction_spin_splitting_coefficient_α_eV_Å": 0}, "ground_state": {"method": "r²SCAN+rVV10", "program": "dft", "energy_above_hull_meV_per_atom": 10, "magnetic_order": "none"}, "notes_on_the_results": {"notes": ["Without the coupling, neither edge is a threefold level that lies clear of the other bands, so no split-off energy is given.", "The remaining notes are on the crystal's structure and ground state.", "The crystal lies 10 meV per atom above another structure of this formula, one built by analogy with a form of BiSe₂, in space group C2/m too but with its atoms arranged differently."]}, "run_times": {"this_property": ["r²SCAN single point, 2 runs (6 atoms): 6 s (60 k-points) and 13 s (240 k-points) on 4 vCPUs (Intel Xeon).", "r²SCAN single point with band energies, 5 runs (6 atoms, 60 k-points): from 4 s (bands at 11 k-points) to 18 s (bands at 114 k-points) on 4 vCPUs, summing to 47 s.", "r²SCAN+SOC single point with band energies (6 atoms, 60 k-points, with a search for the band edges): 3.2 min on 16 vCPUs (Intel Xeon).", "Together these used 55 vCPU-minutes."]}}